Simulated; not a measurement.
{"formula": "BiMnSe2I", "space_group": "C2/m", "property": "Bader charges", "method": {"name": "r²SCAN+rVV10, with Bader's analysis of the density", "program": "our DFT code", "known_error": "In our tests on over 100 crystals, our DFT code's and VASP's mean charges of an element differed by 0.01 e in the median, and by about 0.3 e at most, in perchlorates, where our DFT code's match a calculation with all the electrons."}, "notes": ["A Bader charge is not an oxidation state: in a salt it's usually smaller, and in an alloy it also counts how the atoms share the space.", "Our own script averages the atoms' charges, and gives any maximum of the density on a bond between two like atoms of a non-metal or metalloid to those atoms.", "The values leave out spin–orbit coupling.", "The remaining notes are on the crystal's structure and ground state.", "Without spin–orbit coupling, the gap in r²SCAN+rVV10 of a compound of Pb, Bi or Po can be far wider than the real one, as it is in PbTe and Bi₂Te₃.", "With spin–orbit coupling a gap in r²SCAN+rVV10 is usually too narrow, so it needn't be nearer the real one than the gap without.", "r²SCAN+rVV10 can choose the wrong magnetic order, or give one to a crystal that really has none."], "caution": "The crystal's structure or ground state is in some doubt; see the notes after the results.", "values": {"mean_charges_e": {"Bi": 1.12, "Mn": 1.18, "Se": -0.86, "I": -0.59}, "mean_basin_volumes_Å3": {"Bi": 25.0, "Mn": 12.9, "Se": 29.7, "I": 39.5}}, "structure": {"cell": {"a": 13.342, "b": 4.101, "c": 10.008, "beta": 91.6}, "sites": [["Bi", "4i", 0.2887, 0, 0.1916], ["Mn", "2a", 0, 0, 0], ["Mn", "2c", 0, 0, 0.5], ["Se", "4i", 0.0702, 0, 0.756], ["Se", "4i", 0.3642, 0, 0.9423], ["I", "4i", 0.363, 0, 0.5702]], "relaxed_in": "r²SCAN+rVV10", "starting_structure": "a calculated one from the Materials Project"}, "ground_state": {"method": "r²SCAN+rVV10", "program": "our DFT code", "energy_above_hull_meV_per_atom": 4, "magnetic_order": "antiferromagnetic"}, "notes_on_the_results": {"notes": ["The remaining notes are on the crystal's structure and ground state.", "The ground state's band edges weren't searched for again with spin–orbit coupling, so its gap with that may be too wide."]}, "run_times": {"this_property": ["Our DFT code, r²SCAN+rVV10 single point with Bader charges (20 atoms, 72 k-points, spin-polarised): 92 s on 16 vCPUs (AMD EPYC)."]}}